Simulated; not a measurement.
{"material": "amorphous SiO₂/largely crystalline HfO₂ with an oxide layer of 50% Al and 50% Bi", "family": "dipole layers between amorphous silica and largely crystalline hafnia", "design": {"dopant": "Bi", "codopant": "Al", "share": 50}, "added_cations_1e14_per_cm2": {"Al": 3.63, "Bi": 3.63}, "method": "Learned potentials made this structure. NEP89 quenched the two films, and PET-MAD relaxed them, and then, with every mass set to 25 u, melted the middle of the stack at 5000 K, held it at 3200 K for 4.5 ps, cooled it to 1400 K in 9 ps and then to 100 K, and relaxed it. r²SCAN at 500 eV (PAW, Γ point, dipole correction) then relaxed it for up to 12 steps, towards 0.12 eV/Å. Atoms tagged 0 stayed where the potentials put them, and those tagged 2 moved as one body. The undoped stacks' and crystalline oxides' values were calculated beforehand in the DFT code, with the same PAW files. A threshold shift is the vacuum step of a blank, which is the same stack with a layer of HfO₂, less this stack's.", "check_against_measurements": "This method missed its check: for six elements, differences between mean shifts were 0.32 V off, where 0.25 was allowed and predicting no change gives 0.44. That supports a large change's direction, and not its size. The other quantities are unchecked. Measured with Al alone, in other stacks: +40 mV for each 10¹⁴/cm² (Suarez-Segovia et al., IEEE Electron Device Letters), and +0.12 V for 0.56 nm of its oxide (Zheng et al., IEEE Transactions on Electron Devices, 2022). No measured shift was compared for Bi.", "limits": "There is no silicon channel, gate metal or fixed charge, and the layer was put at the interface by hand. The potentials have no explicit long-range electrostatics. PET-MAD's energies favour large dipoles more than r²SCAN's do, so it probably exaggerates differences between layers. The slab's free faces can set its gap. The melt's height is fixed by an assumed volume for each oxide, which the added thickness mostly repeats.", "note": "This is one small glass. Its step scatters from glass to glass by 0.6 to 1.2 V, depending on the layer, so only the mean of many is a prediction. A state's shares are as the DFT code divides it among the atoms, and another division would give other shares.", "zero_of_the_shifts": "The blank only adds HfO₂ to HfO₂, which should shift nothing, yet its vacuum step lies 0.26 ± 0.05 V from that of the stack with no layer, for an unknown cause. So the zero of these shifts is unsure by about that much, and those from the blank were mostly more negative than the measured ones.", "threshold_shift_of_all_cells_V": {"mean": -0.333, "standard_error": 0.073, "cells": 126, "mean_from_the_stack_with_no_layer": -0.07}, "r2SCAN": {"vacuum_step_hafnia_less_silica_eV": -1.286, "slab_gap_eV": 3.715, "highest_filled_state_shares": {"O": 0.95, "Si": 0.0, "Hf": 0.04, "Al": 0.0, "Bi": 0.0}, "lowest_empty_state_shares": {"O": 0.42, "Si": 0.01, "Hf": 0.1, "Al": 0.0, "Bi": 0.47}, "threshold_shift_V": -0.004, "largest_force_left_eV_per_angstrom": 0.089, "dopants": {"Al": {"effective_coordination_number": 4.25, "oxygen_bond_angstrom": 1.818, "share_of_its_oxygens_on_Si": 0.0, "share_of_its_oxygens_on_Hf": 1.0}, "Bi": {"effective_coordination_number": 4.02, "oxygen_bond_angstrom": 2.257, "share_of_its_oxygens_on_Si": 0.29, "share_of_its_oxygens_on_Hf": 0.82}}, "Si_O_Si_bridges": 43, "oxygens_on_one_Si": 10, "O_O_bonds": 0}, "structure_from_the_learned_potentials": {"cell_angstrom": [10.5, 10.5, 29.0], "elements": "O Si O Si O O O Si Si Si Si O O O O O O O Si O O O O O O O O Si Si O O O Si Si Si Si O O O O O Si O Si Si O O Si O O O Si Si Si O O Si O O O O O O O O O O Si Si O O Si O O O Hf Hf O O O O Hf Hf O O Hf O O O Hf Hf O Hf O O O O O O Hf Hf Hf O Hf Hf O O O O O O O O O Hf Hf Hf O O O O Hf Hf O O O Hf O O Hf O Hf Hf O Hf O O O O Hf O O O O O Al O O Bi O O Bi O Bi O O O O Al O Al O Al Bi", "tags": "00011100100010000111001100100010110000110000111000011111110011111011111012211122112222122111112111222211121111111112222122222211112121212212222211111111111111111111", "positions_angstrom": [[5.39, 8.342, 5.791], [2.246, 3.444, 5.875], [2.34, 6.485, 7.859], [3.8, 7.91, 11.089], [8.94, 5.337, 10.56], [7.694, 7.18, 15.125], [1.194, 2.421, 5.158], [0.856, 8.887, 6.374], [7.712, 4.461, 10.017], [4.861, 2.137, 6.49], [2.404, 6.354, 6.23], [0.125, 1.775, 7.483], [9.697, 9.379, 10.337], [1.341, 10.381, 5.936], [5.27, 7.155, 8.107], [6.27, 3.005, 6.502], [5.158, 4.375, 8.35], [3.764, 3.948, 10.233], [1.34, 1.791, 11.439], [8.934, 9.601, 12.87], [3.773, 2.955, 5.583], [7.704, 4.504, 8.385], [0.65, 0.407, 11.856], [4.102, 6.328, 11.392], [3.962, 6.274, 5.861], [1.108, 8.76, 7.971], [2.528, 7.971, 10.067], [6.443, 4.4, 7.354], [5.823, 9.786, 6.405], [7.312, 9.922, 5.816], [7.507, 0.329, 10.246], [1.628, 7.661, 5.635], [4.768, 4.902, 11.151], [3.553, 3.116, 13.005], [0.986, 2.712, 8.463], [5.941, 8.342, 8.962], [6.418, 5.698, 6.362], [5.719, 9.681, 8.034], [2.86, 1.954, 12.072], [3.6, 8.69, 12.488], [4.353, 1.982, 8.041], [0.433, 1.247, 5.979], [5.031, 0.62, 5.931], [8.786, 10.09, 6.369], [10.231, 9.549, 11.874], [5.117, 8.502, 10.338], [9.798, 8.72, 17.934], [1.553, 7.498, 8.873], [9.752, 8.802, 6.106], [9.444, 0.815, 5.517], [1.853, 4.984, 5.54], [0.902, 4.396, 12.785], [10.488, 5.239, 10.079], [7.333, 5.966, 16.181], [0.43, 2.934, 12.186], [2.417, 4.209, 13.368], [7.024, 1.722, 10.892], [4.827, 4.009, 12.506], [0.121, 3.906, 9.11], [8.699, 10.322, 7.984], [7.526, 8.329, 9.29], [6.324, 5.034, 10.664], [9.51, 2.375, 14.846], [0.278, 6.638, 9.338], [1.501, 1.916, 9.808], [2.088, 3.343, 7.474], [0.927, 5.269, 11.409], [8.389, 9.722, 9.458], [4.667, 3.058, 9.2], [8.036, 2.95, 10.526], [5.636, 2.202, 10.186], [5.295, 6.881, 6.505], [0.974, 0.511, 20.223], [7.726, 0.532, 23.838], [7.398, 9.282, 22.025], [1.958, 7.045, 18.188], [5.135, 3.016, 16.038], [4.191, 2.362, 14.264], [10.167, 0.537, 23.788], [4.87, 9.289, 21.829], [1.907, 9.028, 17.472], [2.986, 0.427, 16.874], [1.036, 4.032, 22.314], [2.476, 4.031, 23.84], [4.917, 7.537, 23.787], [8.872, 5.782, 23.414], [7.62, 1.631, 17.658], [7.726, 4.032, 23.842], [2.149, 2.282, 22.026], [9.629, 5.379, 19.816], [4.545, 2.2, 19.706], [0.109, 5.876, 18.145], [9.646, 1.757, 16.682], [5.05, 0.863, 16.32], [2.476, 0.531, 23.84], [0.663, 4.039, 20.254], [8.334, 3.892, 19.718], [9.002, 7.363, 20.028], [7.398, 2.284, 22.027], [3.621, 5.782, 23.415], [3.622, 9.281, 23.414], [6.286, 4.034, 22.315], [0.084, 5.041, 13.999], [0.105, 5.222, 16.076], [7.831, 8.303, 18.761], [2.148, 9.282, 22.026], [3.118, 9.934, 15.07], [6.794, 2.34, 15.228], [0.711, 3.529, 16.886], [3.01, 5.171, 18.153], [9.955, 2.01, 18.754], [10.489, 8.743, 15.117], [3.836, 7.711, 18.887], [2.496, 2.587, 19.204], [8.081, 1.84, 19.556], [1.035, 0.532, 22.314], [8.872, 2.283, 23.416], [10.167, 4.038, 23.784], [10.121, 2.29, 21.83], [5.091, 3.216, 18.048], [7.727, 7.532, 23.839], [1.036, 7.533, 22.312], [8.872, 9.282, 23.414], [2.476, 7.531, 23.838], [10.12, 9.292, 21.828], [10.12, 5.791, 21.829], [4.926, 9.227, 19.497], [1.561, 6.586, 16.198], [3.856, 0.335, 18.752], [10.436, 9.313, 19.797], [2.148, 5.781, 22.025], [8.462, 8.997, 14.678], [6.286, 7.532, 22.314], [6.316, 9.528, 17.971], [6.285, 0.532, 22.313], [6.097, 0.859, 20.132], [7.399, 5.782, 22.028], [10.167, 7.538, 23.785], [8.616, 4.966, 16.129], [3.621, 2.282, 23.416], [4.871, 2.288, 21.831], [4.916, 4.036, 23.787], [4.917, 0.534, 23.786], [4.87, 5.791, 21.83], [0.825, 0.632, 16.67], [0.824, 2.288, 19.861], [1.152, 7.67, 20.048], [5.976, 5.018, 16.044], [5.176, 5.46, 18.861], [8.602, 10.248, 19.685], [6.315, 7.842, 20.093], [1.958, 8.118, 14.027], [6.958, 1.617, 12.502], [7.958, 3.174, 13.754], [0.688, 8.356, 12.369], [6.598, 9.813, 15.022], [5.615, 3.901, 20.286], [7.282, 6.667, 17.674], [2.306, 3.57, 17.724], [3.091, 2.465, 16.589], [6.784, 0.259, 16.644], [8.678, 10.411, 16.205], [0.328, 9.403, 16.692], [4.896, 0.112, 13.956]]}, "structure_after_r2SCAN": {"cell_angstrom": [10.5, 10.5, 29.0], "elements": "O Si O Si O O O Si Si Si Si O O O O O O O Si O O O O O O O O Si Si O O O Si Si Si Si O O O O O Si O Si Si O O Si O O O Si Si Si O O Si O O O O O O O O O O Si Si O O Si O O O Hf Hf O O O O Hf Hf O O Hf O O O Hf Hf O Hf O O O O O O Hf Hf Hf O Hf Hf O O O O O O O O O Hf Hf Hf O O O O Hf Hf O O O Hf O O Hf O Hf Hf O Hf O O O O Hf O O O O O Al O O Bi O O Bi O Bi O O O O Al O Al O Al Bi", "tags": "00011100100010000111001100100010110000110000111000011111110011111011111012211122112222122111112111222211121111111112222122222211112121212212222211111111111111111111", "positions_angstrom": [[5.39, 8.342, 5.791], [2.246, 3.444, 5.875], [2.34, 6.485, 7.859], [3.813, 7.838, 11.067], [8.926, 5.315, 10.553], [7.538, 6.738, 14.947], [1.194, 2.421, 5.158], [0.856, 8.887, 6.374], [7.711, 4.413, 10.02], [4.861, 2.137, 6.49], [2.404, 6.354, 6.23], [0.125, 1.775, 7.483], [9.723, 9.292, 10.258], [1.341, 10.381, 5.936], [5.27, 7.155, 8.107], [6.27, 3.005, 6.502], [5.158, 4.375, 8.35], [3.748, 3.899, 10.213], [1.295, 1.653, 11.363], [8.902, 9.36, 12.766], [3.773, 2.955, 5.583], [7.704, 4.504, 8.385], [0.632, 0.267, 11.82], [4.11, 6.262, 11.356], [3.962, 6.274, 5.861], [1.108, 8.76, 7.971], [2.554, 7.956, 10.047], [6.443, 4.4, 7.354], [5.823, 9.786, 6.405], [7.312, 9.922, 5.816], [7.522, 0.276, 10.209], [1.628, 7.661, 5.635], [4.751, 4.822, 11.162], [3.474, 2.976, 12.943], [0.986, 2.712, 8.463], [5.941, 8.342, 8.962], [6.418, 5.698, 6.362], [5.719, 9.681, 8.034], [2.816, 1.84, 11.963], [3.58, 8.539, 12.496], [4.353, 1.982, 8.041], [0.433, 1.247, 5.979], [5.031, 0.62, 5.931], [8.786, 10.09, 6.369], [10.226, 9.402, 11.806], [5.131, 8.476, 10.353], [9.507, 8.238, 17.746], [1.553, 7.498, 8.873], [9.752, 8.802, 6.106], [9.444, 0.815, 5.517], [1.853, 4.984, 5.54], [0.812, 4.215, 12.714], [10.477, 5.228, 10.078], [7.145, 5.521, 15.982], [0.357, 2.789, 12.064], [2.309, 4.031, 13.337], [7.021, 1.661, 10.845], [4.738, 3.919, 12.508], [0.121, 3.906, 9.11], [8.699, 10.322, 7.984], [7.525, 8.293, 9.259], [6.316, 4.94, 10.698], [9.392, 2.069, 14.708], [0.289, 6.632, 9.36], [1.468, 1.827, 9.747], [2.088, 3.343, 7.474], [0.908, 5.184, 11.409], [8.4, 9.673, 9.429], [4.677, 3.046, 9.188], [8.039, 2.898, 10.51], [5.645, 2.17, 10.146], [5.295, 6.881, 6.505], [0.756, -0.021, 20.04], [7.49, -0.016, 23.653], [7.162, 8.734, 21.84], [1.772, 6.59, 18.036], [5.01, 2.592, 15.92], [4.075, 2.141, 14.158], [9.931, -0.011, 23.602], [4.633, 8.74, 21.644], [1.575, 8.61, 17.421], [2.734, -0.006, 16.741], [0.8, 3.484, 22.129], [2.239, 3.483, 23.655], [4.68, 6.988, 23.602], [8.636, 5.234, 23.229], [7.421, 1.089, 17.505], [7.49, 3.484, 23.658], [1.913, 1.734, 21.841], [9.426, 4.851, 19.637], [4.338, 1.682, 19.53], [-0.089, 5.421, 17.98], [9.448, 1.33, 16.501], [4.855, 0.387, 16.128], [2.24, -0.017, 23.655], [0.453, 3.499, 20.062], [8.136, 3.374, 19.528], [8.771, 6.822, 19.842], [7.162, 1.735, 21.842], [3.384, 5.233, 23.23], [3.385, 8.732, 23.229], [6.05, 3.485, 22.13], [-0.09, 4.785, 13.895], [-0.055, 4.791, 15.971], [7.605, 7.768, 18.584], [1.912, 8.734, 21.84], [2.91, 9.481, 14.971], [6.68, 1.872, 15.165], [0.533, 3.083, 16.762], [2.807, 4.683, 18.095], [9.75, 1.484, 18.574], [10.33, 8.227, 14.974], [3.634, 7.269, 18.671], [2.29, 2.042, 19.029], [7.882, 1.292, 19.397], [0.799, -0.016, 22.13], [8.636, 1.734, 23.23], [9.931, 3.489, 23.599], [9.885, 1.741, 21.645], [4.891, 2.754, 17.915], [7.491, 6.984, 23.654], [0.8, 6.984, 22.127], [8.635, 8.734, 23.229], [2.24, 6.982, 23.653], [9.884, 8.743, 21.643], [9.883, 5.243, 21.644], [4.748, 8.764, 19.312], [1.45, 6.123, 16.07], [3.655, -0.17, 18.571], [10.226, 8.783, 19.602], [1.912, 5.232, 21.84], [8.318, 8.569, 14.469], [6.049, 6.984, 22.129], [6.132, 9.028, 17.771], [6.049, -0.017, 22.128], [5.866, 0.306, 19.949], [7.162, 5.233, 21.843], [9.931, 6.989, 23.6], [8.438, 4.52, 15.98], [3.385, 1.733, 23.231], [4.635, 1.74, 21.646], [4.68, 3.488, 23.602], [4.681, -0.014, 23.601], [4.633, 5.243, 21.645], [0.61, 0.196, 16.462], [0.617, 1.75, 19.674], [0.919, 7.135, 19.894], [5.822, 4.552, 15.756], [4.946, 5.004, 18.833], [8.389, 9.737, 19.547], [6.075, 7.301, 19.909], [1.821, 7.725, 13.945], [6.9, 1.476, 12.433], [7.786, 2.951, 13.766], [0.689, 8.202, 12.256], [6.447, 9.358, 14.821], [5.436, 3.353, 20.128], [7.02, 6.167, 17.487], [2.127, 3.097, 17.592], [2.908, 2.002, 16.449], [6.599, -0.224, 16.451], [8.566, 9.952, 15.982], [0.039, 8.985, 16.536], [4.699, -0.25, 13.863]]}, "run_times": ["melt and quench of 2 cells with the learned potential PET-MAD, 64 runs (164 atoms): 3,528 to 5,524 s each on 4 vCPUs (AMD EPYC).", "r²SCAN relaxation, 128 runs (164 atoms): 132 to 892 s each on 16 vCPUs (AMD EPYC, Intel Xeon).", "HSE06 single point, 4 runs (164 atoms): 434 to 742 s each on 16 vCPUs (AMD EPYC, Intel Xeon)."]}